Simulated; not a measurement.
{"series": "MoO2Br2* → MoO2Br* + Br* on Mo(110)", "what_changes": "the layer that covers the face", "about": "These values are gathered from the members' own records, and the series may have further members that aren't given here. A pair of members is compared in the methods that have both. The methods disagree on it if two put it in opposite orders, each by more than any stated margin, and it's otherwise too close to tell if one is within that margin. Signs are counted likewise. A percentage is null where the mean size is within the margin. Agreement between methods doesn't show that they're right.", "quantities": [{"quantity": "the top above the free molecule, in eV", "methods_and_checks": ["Plane-wave PAW DFT. rev-vdW-DF2 made the structures and vibrations, from starts that learned potentials proposed, and r²SCAN+rVV10, optB88-vdW and RPBE are single points on those structures. optB88-vdW is close kin to rev-vdW-DF2, so their agreement shows little. RPBE has no dispersion, so it binds large fragments too weakly, to the slab and to each other. A star marks what is adsorbed. Energies are electronic, with no zero-point energy unless they say so. PET-MAD ran with D3 dispersion. A covered cell keeps its whole layer, and no barrier to getting through that is counted. Against 15 barriers of small molecules on Ru, Rh, Ir and NiAl, derived from measurements (three are those of functionals that match molecular beams, one of them RPBE), the mean absolute error was 0.41 eV (46% of the mean size) in rev-vdW-DF2, 0.50 (55%) in r²SCAN+rVV10, 0.35 (39%) in optB88-vdW and 0.16 (18%) in RPBE. On average rev-vdW-DF2 put the 7 from the gas 0.56 eV (77%) too low, the 5 splittings on the surface 0.29 eV (31%) too low and the 3 recombinations 0.28 eV (22%) too high. In rev-vdW-DF2, 29 differences between them of over 0.2 eV (0.87 on average) were 58% off, and 86% had the right sign. So rev-vdW-DF2 missed our pass mark (0.2 eV and 25%, with differences under 50% off and 85% right in sign). RPBE met it. Trends between faces are barely tested. No measured case had a halogen, a precursor or a large ligand, or was on Mo or a silicide. That check is of clean faces. Among spectators only two values were checked, water's binding among O on Ru and CO's barrier to burning among O on Rh (with 0.44 of a layer, against the measured 0.5), and the mean absolute error was 0.18 eV (20% of the mean size) in rev-vdW-DF2, 0.33 (37%) in r²SCAN+rVV10, 0.18 (21%) in optB88-vdW and 0.27 (30%) in RPBE. These are too few for a pass."], "members": [{"member": "none", "rev-vdW-DF2": -5.18, "r²SCAN+rVV10": -5.75, "optB88-vdW": -5.12, "RPBE": -3.07}, {"member": "Br*, 4 in the cell, or 3.6 a nm²", "note": "Its own record lists doubts. ", "rev-vdW-DF2": -4.49, "r²SCAN+rVV10": -4.98, "optB88-vdW": -4.5, "RPBE": -2.21}, {"member": "C2H5*, 4 in the cell, or 3.6 a nm²", "note": "Its own record lists doubts. ", "rev-vdW-DF2": -4.35, "r²SCAN+rVV10": -4.92, "optB88-vdW": -4.49, "RPBE": -2.05}, {"member": "Br*, 6 in the cell, or 5.3 a nm²", "note": "The Mo–Br distance is already 3.44 Å in the minimum before this saddle, which is past what counts as a bond. Its own record lists doubts. ", "rev-vdW-DF2": -3.12, "r²SCAN+rVV10": -3.63, "optB88-vdW": -3.06, "RPBE": -0.62}, {"member": "H*, 6 in the cell, or 5.3 a nm²", "note": "Its own record lists doubts.", "rev-vdW-DF2": -4.9, "r²SCAN+rVV10": -5.48, "optB88-vdW": -4.86, "RPBE": -2.74}, {"member": "O*, 7 in the cell, or 6.2 a nm²", "note": "Its own record lists doubts. ", "rev-vdW-DF2": -3.85, "r²SCAN+rVV10": -4.44, "optB88-vdW": -3.71, "RPBE": -1.5}, {"member": "CH3*, 8 in the cell, or 7.1 a nm²", "note": "On the lowest proposed path DFT couldn't converge this step's saddle, so the barrier is only an estimate, which may be too high or too low. Its own record lists doubts.", "rev-vdW-DF2": -2.47, "r²SCAN+rVV10": -3.07, "optB88-vdW": -2.52, "RPBE": 0.04}, {"member": "NH*, 8 in the cell, or 7.1 a nm²", "note": "Its own record lists doubts. ", "rev-vdW-DF2": -4.24, "r²SCAN+rVV10": -4.77, "optB88-vdW": -4.15, "RPBE": -1.65}, {"member": "CO*, 12 in the cell, or 10.7 a nm²", "note": "The Mo–Br distance is already 3.45 Å in the minimum before this saddle, which is past what counts as a bond. Its own record lists doubts.", "rev-vdW-DF2": -0.88, "r²SCAN+rVV10": -1.45, "optB88-vdW": -0.58, "RPBE": 2.77}, {"member": "H*, 12 in the cell, or 10.7 a nm²", "note": "Its own record lists doubts. ", "rev-vdW-DF2": -4.16, "r²SCAN+rVV10": -4.71, "optB88-vdW": -4.12, "RPBE": -2.18}, {"member": "NH*, 12 in the cell, or 10.7 a nm²", "note": "Its own record lists doubts. ", "rev-vdW-DF2": -2.26, "r²SCAN+rVV10": -2.61, "RPBE": -0.28}, {"member": "O*, 12 in the cell, or 10.7 a nm²", "note": "Its own record lists doubts. ", "r²SCAN+rVV10": -2.81, "optB88-vdW": -2.23, "RPBE": -0.15}, {"member": "Si*, 12 in the cell, or 10.7 a nm²", "note": "On the lowest proposed path DFT found no saddle, and its start relaxed straight to the products. Its own record lists doubts.", "rev-vdW-DF2": -2.41, "r²SCAN+rVV10": -2.91, "optB88-vdW": -2.36, "RPBE": -0.77}, {"member": "Al*, 16 in the cell, or 14.3 a nm²", "note": "Its own record lists doubts.", "rev-vdW-DF2": -3.56, "r²SCAN+rVV10": -4.22, "optB88-vdW": -3.76, "RPBE": -1.92}, {"member": "Zn*, 16 in the cell, or 14.3 a nm²", "note": "Its own record lists doubts.", "rev-vdW-DF2": -1.3, "r²SCAN+rVV10": -1.81, "optB88-vdW": -1.42, "RPBE": 0.04}, {"member": "B*, 26 in the cell, or 23.2 a nm²", "note": "Its own record lists doubts.", "rev-vdW-DF2": -1.94, "r²SCAN+rVV10": -2.03, "optB88-vdW": -1.94, "RPBE": -0.35}]}]}